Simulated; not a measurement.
{"formula": "Cu3VO4", "space_group": "I-42m", "property": "large polarons", "method": {"name": "r²SCAN, by Fröhlich's model and Feynman's solution of it, from the band masses, the Born charges and the vibrations at Γ", "program": "dft", "known_error": "In our tests on six simple semiconductors and halides, the electrons' coupling lay within 20% of the value that follows from measurements in five (listed by Devreese, arXiv:cond-mat/0004497) and was half of it in CuCl (whose measured phonon we took from memory), and holes, edges of d or f bands and compounds of Pb, Bi or Po weren't tested."}, "notes": ["Masses are in electron masses, at the polar phonons' energy from each band edge, and α is the Fröhlich coupling. The model leaves out short-range forces, which can trap a carrier whatever its α.", "Here k is in the reciprocal vectors of the cell that is given.", "The remaining notes are on the crystal's structure and ground state.", "A real form can lie above another if it is made at high pressure or temperature. DFT can also misrank two forms, as r²SCAN puts rutile above anatase, and hcp Co above bcc.", "r²SCAN binds monovalent Cu in oxides too weakly against divalent Cu and the metal, by about 0.1 eV for each Cu atom in our test against measurement. So it makes Cu₂O unstable against CuO and Cu, though the real one is stable.", "r²SCAN puts Cu's and Ag's filled d levels too high, so such a compound's gap is typically 0.8 to 1.5 eV too narrow, and can close."], "caution": "Some of these results are doubtful; see the notes after them.", "values": {"electron_frohlich_coupling": null, "electron_polaron_binding_meV": null, "electron_polaron_mass_m_e": null, "hole_frohlich_coupling": null, "hole_polaron_binding_meV": null, "hole_polaron_mass_m_e": null, "mean_longitudinal_polar_phonon_meV": null}, "structure": {"cell": {"a": 4.534, "c": 8.929}, "sites": [["Cu", "2a", 0, 0, 0], ["Cu", "4d", 0, 0.5, 0.25], ["V", "2b", 0, 0, 0.5], ["O", "8i", 0.2242, 0.2242, 0.3866]], "relaxed_in": "r²SCAN", "starting_structure": "a calculated one from the Materials Project"}, "ground_state": {"method": "r²SCAN", "program": "dft", "energy_above_hull_meV_per_atom": 53, "magnetic_order": "none"}, "notes_on_the_results": {"notes": ["A vibration at Γ is imaginary, at 53i cm⁻¹, so the crystal would distort. That vibration's kinetic energy is 79% Cu and 13% V.", "ε∞ is 10.05. What follows is for the undistorted crystal, and leaves out any vibration that stays imaginary with the long wave's own field. By the others, 1/ε∞ − 1/ε₀, as a mean over directions, is 0.0296. The longitudinal polar modes that screen most lie between 6 and 93 meV. One mean stands for them only roughly. Of all this, only ε∞ counts as a value.", "Electrons, at Γ: the conductivity mass is 0.60, and α uses ⟨√m⟩² = 0.60. Summed over the polar modes, α is 0.50, and with a mean phonon of 37 meV the length √(ħ/2mω) is 13.1 Å. The polaron is bound by 18.8 meV, and its mass is 0.65. None of these numbers for the electrons counts as a value, since the crystal would distort.", "Holes, at a point near k = (0.42, 0, 0): the conductivity mass is 1.9, and α uses ⟨√m⟩² = 2.0. Summed over the polar modes, α is 0.92, and with a mean phonon of 37 meV the length √(ħ/2mω) is 7.1 Å. The polaron is bound by 34.8 meV, and its mass is 2.3. Another valley, 0.14 eV further from the gap, is left out. None of these numbers for the holes counts as a value, since the crystal would distort.", "With so narrow a calculated gap, ε∞ and a light band's mass can be far off, and the polarons' values with them.", "The remaining notes are on the crystal's structure and ground state.", "Another structure of this formula, one built by analogy with a form of Ag₃VO₄, in space group C2/c, lies 24 meV per atom below the crystal."]}, "run_times": {"this_property": ["r²SCAN DFPT Γ-point phonons, permittivity and Born charges with their ground state (8 atoms, 432 k-points, 576-point k-mesh for the field's response in a reduced basis): 9.9 min on 16 vCPUs (Intel Xeon).", "r²SCAN single point with band energies, 6 runs (8 atoms, 245 k-points): from 5 s (bands at 1 k-point) to 10 s (bands at 92 k-points) on 4 vCPUs (AMD EPYC), summing to 38 s.", "Together these used 2.7 vCPU-hours."]}}